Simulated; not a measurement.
{"formula": "Sr2FeOsO6", "space_group": "Fm-3m", "property": "magnetic ground state among collinear orders", "method": {"name": "r²SCAN+U (U = 2.5 eV on Fe)", "program": "dft", "known_error": "On oxides and halides with a U in our tests, it told rightly whether a magnet has a net moment or is an antiferromagnet in 158 of 184, missed measured ordered moments by 0.3 μB on average, and gave an order to 10 of 11 that really have none. Its competing phases and elements may have used one too. Put on one zero, their energies agreed within 0.13 meV per atom in nine of ten, but about one magnetic run in fifty ended in another state."}, "notes": ["The moments are spins alone, and a site's is that within a sphere whose radius is about 0.4 of its atom's shortest bond. That holds only a third to three quarters of a 4d or 5d ion's spin.", "The values with spin–orbit coupling rest on a further run, with no atom moved and the spins started along c. All the others leave it out.", "A real form can lie above another if it is made at high pressure or temperature. DFT can also misrank two forms, as r²SCAN puts rutile above anatase, and hcp Co above bcc.", "The magnetic orders were compared without spin–orbit coupling, which is strong on Os, and can change which is lowest."], "caution": "Some of these results are doubtful; see the notes after them.", "values": {"magnetic_order": "antiferromagnetic", "kind_of_order_is_decided_in_this_method": true, "net_moment_μB_per_formula_unit": 0.0, "site_moments_μB": {"Fe": [3.95, -3.95], "Os": [1.23, -1.23], "O": [0.19, -0.19, 0.02, -0.02]}, "with_spin_orbit": {"sizes_of_spin_moments_μB": {"Fe": 3.94, "Os": 1.18, "O": {"from": 0.02, "to": 0.18}}}, "without_it_on_the_same_k_points": {"sizes_of_spin_moments_μB": {"Fe": 3.95, "Os": 1.23, "O": {"from": 0.02, "to": 0.19}}}, "list_of_orders": [{"order": "the ground state's order (spins opposed in 2/3 of the Fe–Os pairs at 3.95 Å)", "energy_meV_per_magnetic_atom": -113}, {"order": "spins opposed in half of the Fe–Os pairs at 3.95 Å", "energy_meV_per_magnetic_atom": -111}, {"order": "Fe opposed to Os (spins opposed in all of the Fe–Os pairs at 3.95 Å)", "energy_meV_per_magnetic_atom": -95}, {"order": "spins opposed in 1/3 of the Fe–Os pairs at 3.95 Å", "energy_meV_per_magnetic_atom": -82}, {"order": "parallel spins", "energy_meV_per_magnetic_atom": 0}]}, "structure": {"cell": {"a": 7.88}, "sites": [["Sr", "8c", 0.25, 0.25, 0.25], ["Fe", "4a", 0, 0, 0], ["Os", "4b", 0.5, 0.5, 0.5], ["O", "24e", 0.2531, 0, 0]], "relaxed_in": "r²SCAN+U (U = 2.5 eV on Fe)", "starting_structure": "a calculated one from the Materials Project"}, "ground_state": {"method": "r²SCAN+U", "program": "dft", "energy_above_hull_meV_per_atom": 8}, "notes_on_the_results": {"notes": ["By their coarse meshes of k-points, the list's energies can be several meV off.", "The crystal lies 8 meV per atom above another structure of this formula, one from our own calculations in space group I4/m.", "Spins are opposed in 2/3 of the Fe–Os pairs at 3.94 Å and in 2/3 of the Fe–Fe pairs at 5.57 Å. The spins form alternating (110) layers, 2.8 Å apart. The pairs that O bridges at over 140° are Fe–O–Os at 3.94 Å (180°), 2/3 opposed.", "This is the lowest state found from eight collinear starts. The list's distances and energies, per Fe or Os atom, are from rougher runs with fewer k-points, on the structure relaxed from parallel spins. With the two compared states relaxed and with the full k-points, this state lies 122 meV per Fe or Os atom below parallel spins. The list leaves out further states, from −73 up. In the list, the states at −82 and 0 are metals.", "In its magnetic order, a distortion strains the crystal by up to 0.8%, which is averaged out in the structure that is given. Before that averaging, Fe has 6 O (4 at 1.98 and 2 at 2.02 Å).", "The crystal has moments on Os, which has no U, and in our tests on such compounds the gap in r²SCAN+U was typically a third of HSE06's."]}}